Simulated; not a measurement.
{"formula": "BaLu2O4", "space_group": "Fd-3m", "property": "band gap under pressure", "method": {"name": "r²SCAN, from cells of slightly less and more volume with the shape and atoms relaxed, at 0 K", "program": "dft", "known_error": "In our tests of r²SCAN on nine mostly stiff crystals without moments, the gap's dE/d ln V was on average 1.0 eV from the measured one and its dE/dP 7 meV per GPa, though a soft crystal's error per GPa can be many times that."}, "notes": ["The remaining notes are on the crystal's structure and ground state.", "The gap in r²SCAN is typically 20 to 30% too narrow, by our tests."], "caution": "The crystal's structure or ground state is in some doubt; see the notes after the results.", "structure": {"origin_choice": 2, "cell": {"a": 9.787}, "sites": [["Ba", "8a", 0.125, 0.125, 0.125], ["Lu", "16d", 0.5, 0.5, 0.5], ["O", "32e", 0.2714, 0.2714, 0.2714]], "relaxed_in": "r²SCAN", "starting_structure": "a calculated one from the Open Quantum Materials Database"}, "values": {"gap_slope_with_pressure_meV_per_GPa": 17.6, "gap_slope_with_log_volume_eV": -2.11, "least_direct_gap_slope_with_log_volume_eV": -2.43, "hydrostatic_bulk_modulus_GPa": 120}, "ground_state": {"method": "r²SCAN", "program": "dft", "energy_above_hull_meV_per_atom": 45, "band_gap_eV": 3.37, "magnetic_order": "none"}, "notes_on_the_results": {"notes": ["With 2% less and more volume (steps of 0.02 in ln V), and the shape and atoms relaxed, the pressure changes by +2.50 and −2.30 GPa, which is a bulk modulus of 120 GPa.", "The r²SCAN gap changes by +41 meV when squeezed and by −44 meV when stretched, so dE/d ln V is −2.11 eV and dE/dP is 17.6 meV per GPa.", "The least direct gap changes by +47 meV when squeezed and by −51 meV when stretched, so its dE/d ln V is −2.43 eV and its dE/dP is 20.3 meV per GPa.", "The remaining notes are on the crystal's structure and ground state.", "Another structure of this formula, one from the Materials Project in space group Pnma, lies 45 meV per atom below the crystal."]}, "run_times": {"this_property": ["r²SCAN relaxation in a fixed cell, 3 runs (14 atoms, 6×6×6 k-mesh): from 6 s (1 step) to 10 s (3 steps) on 16 vCPUs (AMD EPYC), summing to 26 s.", "r²SCAN single point with band energies, 3 runs (14 atoms, 4×4×4 k-mesh, bands at 22 k-points): 11 to 13 s each on 4 vCPUs (AMD EPYC), summing to 36 s.", "Together these used 9.3 vCPU-minutes."]}}